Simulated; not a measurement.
{"formula": "Ag2Pd(SO4)2", "space_group": "P-1", "property": "band gap", "method": {"name": "HSE06, without phonons or spin–orbit coupling, but for the values that name the coupling", "program": "dft", "known_error": "We have no test on such crystals, and in our tests on nine compounds of Pd, Pt or Ir without moments, none an oxide, fluoride or chloride, HSE06 missed the measured gap by 0.3 eV on average, either way."}, "notes": ["If this gap lies between the filled and the empty d levels of Pd, excitations within that shell can absorb light far below it.", "HSE06's band edges were sought on its k-mesh, at points where the ground state's bands lie at or near their edges, and where its own levels pointed to a narrower gap. So a place that symmetry doesn't fix is usually taken from those bands, and is only rough.", "Coordinates of k are in the reciprocal axes of the conventional cell."], "structure": {"cell": {"a": 4.804, "b": 6.23, "c": 6.906, "alpha": 75.17, "beta": 83.06, "gamma": 67.78}, "sites": [["Ag", "2i", 0.3355, 0.2907, 0.2975], ["Pd", "1a", 0, 0, 0], ["S", "2i", 0.3825, 0.3004, 0.7842], ["O", "2i", 0.2175, 0.549, 0.6911], ["O", "2i", 0.2296, 0.2196, 0.9794], ["O", "2i", 0.32, 0.7069, 0.1554], ["O", "2i", 0.4257, 0.1389, 0.653]], "relaxed_in": "r²SCAN", "starting_structure": "a guess, made by putting other elements into another crystal's structure, and relaxing or resizing it with learned potentials"}, "values": {"band_gap_eV": 3.23, "gap_type": "indirect", "valence_top_at": "zone-boundary point k = (0, 0, 0.5)", "conduction_bottom_at": "near k = (0.28, 0.62, 0.07)", "least_direct_gap_eV": 3.32, "least_direct_gap_at": "near k = (0.29, 0.51, 0.47)", "band_gap_with_spin_orbit_eV": 3.2}, "ground_state": {"method": "r²SCAN", "program": "dft", "energy_above_hull_meV_per_atom": 0, "band_gap_eV": 1.73, "magnetic_order": "none"}, "notes_on_the_results": {"notes": ["The gap with spin–orbit coupling is HSE06's, less the 0.03 eV that the coupling takes from the gap in r²SCAN on this structure."]}, "run_times": {"this_property": ["HSE06 single point with band energies (13 atoms, 60 k-points, bands at 9 k-points): 29 s on 16 vCPUs (AMD EPYC).", "r²SCAN+SOC single point with band energies (13 atoms, 60 k-points, with a search for the band edges over many further k-points): 14 s on 16 vCPUs (AMD EPYC).", "Together these used 11 vCPU-minutes.", "Of these, the runs added for a study of the band edges with spin–orbit coupling (methods run: r²SCAN+SOC) used 3.7 vCPU-minutes.", "A calculation may also rest on runs that weren't added for it."]}}